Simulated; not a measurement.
{"material": "amorphous SiO₂/largely crystalline HfO₂ with an oxide layer of 75% B and 25% Lu", "family": "dipole layers between amorphous silica and largely crystalline hafnia", "design": {"dopant": "Lu", "codopant": "B", "share": 75}, "added_cations_1e14_per_cm2": {"B": 5.44, "Lu": 1.81}, "method": "Learned potentials made this structure. NEP89 quenched the two films, and PET-MAD relaxed them, and then, with every mass set to 25 u, melted the middle of the stack at 5000 K, held it at 3200 K for 4.5 ps, cooled it to 1400 K in 9 ps and then to 100 K, and relaxed it. r²SCAN at 500 eV (PAW, Γ point, dipole correction) then relaxed it for up to 12 steps, towards 0.12 eV/Å. Atoms tagged 0 stayed where the potentials put them, and those tagged 2 moved as one body. The undoped stacks' and crystalline oxides' values were calculated beforehand in the DFT code, with the same PAW files. A threshold shift is the vacuum step of a blank, which is the same stack with a layer of HfO₂, less this stack's.", "check_against_measurements": "This method missed its check: for six elements, differences between mean shifts were 0.32 V off, where 0.25 was allowed and predicting no change gives 0.44. That supports a large change's direction, and not its size. The other quantities are unchecked. No measured shift was compared for B. No measured shift was compared for Lu.", "limits": "There is no silicon channel, gate metal or fixed charge, and the layer was put at the interface by hand. The potentials have no explicit long-range electrostatics. PET-MAD's energies favour large dipoles more than r²SCAN's do, so it probably exaggerates differences between layers. The slab's free faces can set its gap. The melt's height is fixed by an assumed volume for each oxide, which the added thickness mostly repeats.", "note": "This is one small glass. Its step scatters from glass to glass by 0.6 to 1.2 V, depending on the layer, so only the mean of many is a prediction. A state's shares are as the DFT code divides it among the atoms, and another division would give other shares.", "zero_of_the_shifts": "The blank only adds HfO₂ to HfO₂, which should shift nothing, yet its vacuum step lies 0.26 ± 0.05 V from that of the stack with no layer, for an unknown cause. So the zero of these shifts is unsure by about that much, and those from the blank were mostly more negative than the measured ones. This layer's mean shift is negative from the blank and positive from the stack with no layer, so the calculation doesn't show which way it moves a threshold.", "threshold_shift_of_all_cells_V": {"mean": -0.133, "standard_error": 0.079, "cells": 128, "mean_from_the_stack_with_no_layer": 0.132}, "r2SCAN": {"vacuum_step_hafnia_less_silica_eV": -1.938, "slab_gap_eV": 2.89, "highest_filled_state_shares": {"O": 0.94, "Si": 0.03, "Hf": 0.01, "B": 0.0, "Lu": 0.03}, "lowest_empty_state_shares": {"O": 0.4, "Si": 0.0, "Hf": 0.6, "B": 0.0, "Lu": 0.0}, "threshold_shift_V": 0.01, "largest_force_left_eV_per_angstrom": 0.084, "dopants": {"B": {"effective_coordination_number": 2.9, "oxygen_bond_angstrom": 1.368, "share_of_its_oxygens_on_Si": 0.33, "share_of_its_oxygens_on_Hf": 0.67}, "Lu": {"effective_coordination_number": 4.18, "oxygen_bond_angstrom": 2.162, "share_of_its_oxygens_on_Si": 0.33, "share_of_its_oxygens_on_Hf": 0.67}}, "Si_O_Si_bridges": 42, "oxygens_on_one_Si": 13, "O_O_bonds": 0}, "structure_from_the_learned_potentials": {"cell_angstrom": [10.5, 10.5, 29.0], "elements": "O O O O Si O O Si Si Si O O Si O O O O Si Si O O O O O Si Si O Si O O O O O Si Si Si O Si Si Si Si O O O O O O Si O O O O O O O O O O Si Si Si O O Si O O Si O O O Si O O O O O Hf O O Hf O O O O Hf O O O O O O O Hf O Hf O Hf O O Hf O O Hf Hf Hf Hf O Hf Hf O O Hf O O Hf O O O O O O Hf Hf O Hf O O O O O Hf Hf Hf O O Hf O Hf O O Hf O O O O B B B B O O O O O Lu O O Lu O B B O O O", "tags": "10110100000110001001000101100101011111111000110110010101111011101001000121111222212212211111221112221112111221121212212121112112121222221221122211111111111111111111", "positions_angstrom": [[1.896, 6.625, 10.75], [8.428, 9.501, 7.561], [1.293, 2.167, 9.773], [1.393, 4.637, 12.307], [6.46, 1.243, 6.085], [9.63, 5.507, 13.293], [7.334, 5.438, 5.802], [0.918, 10.482, 6.599], [5.293, 10.36, 8.33], [8.407, 6.592, 6.26], [3.147, 2.494, 6.168], [9.155, 2.106, 13.754], [7.36, 8.299, 11.497], [2.041, 4.934, 6.138], [6.105, 4.55, 8.051], [6.341, 0.931, 7.677], [5.201, 0.119, 9.911], [0.314, 2.493, 8.412], [7.405, 8.448, 8.257], [1.55, 10.021, 10.03], [0.814, 1.424, 7.321], [8.409, 8.034, 5.43], [5.873, 8.886, 7.868], [4.777, 5.567, 9.971], [0.693, 5.272, 7.006], [3.218, 9.398, 11.779], [5.676, 1.524, 12.176], [3.574, 0.929, 6.213], [9.287, 2.164, 8.805], [4.963, 2.828, 10.007], [3.861, 0.274, 7.689], [3.791, 8.969, 13.276], [2.281, 0.068, 5.701], [0.27, 9.41, 9.267], [2.216, 6.011, 12.237], [10.263, 4.805, 12.021], [6.083, 7.258, 11.623], [0.627, 6.502, 9.761], [8.724, 1.218, 10.018], [7.948, 8.464, 18.948], [2.465, 8.326, 14.035], [7.872, 6.982, 7.752], [10.147, 10.115, 5.65], [5.003, 0.852, 5.415], [7.207, 9.585, 12.513], [10.372, 7.924, 9.664], [0.218, 3.897, 7.67], [5.721, 1.509, 10.591], [1.705, 6.978, 13.439], [9.927, 5.966, 6.235], [1.153, 6.205, 8.233], [3.869, 8.261, 10.797], [7.592, 0.254, 5.424], [4.451, 2.379, 14.108], [3.555, 4.084, 8.178], [7.182, 1.598, 9.951], [6.485, 1.399, 14.409], [9.662, 3.348, 11.711], [1.72, 0.942, 10.791], [6.264, 4.364, 6.42], [4.657, 6.77, 11.089], [9.536, 10.352, 9.708], [10.149, 5.448, 10.491], [4.898, 4.13, 9.092], [8.811, 1.23, 11.668], [6.743, 2.852, 5.97], [3.355, 4.049, 6.553], [3.834, 6.036, 12.314], [0.94, 9.397, 7.803], [4.732, 4.597, 5.864], [8.635, 9.6, 5.952], [7.441, 8.61, 9.866], [4.564, 9.49, 21.77], [9.317, 2.357, 18.42], [2.962, 9.254, 17.924], [10.449, 7.08, 15.893], [2.753, 4.638, 17.979], [7.332, 0.744, 23.53], [2.035, 9.488, 21.564], [0.792, 2.49, 23.152], [7.332, 7.746, 23.541], [4.318, 3.104, 17.401], [7.332, 4.239, 23.536], [4.889, 4.244, 23.578], [5.531, 3.042, 15.745], [4.889, 7.738, 23.581], [4.568, 2.492, 21.765], [8.886, 7.507, 19.877], [7.301, 3.192, 16.688], [6.721, 5.051, 18.887], [9.296, 4.29, 20.014], [1.521, 9.284, 14.965], [6.037, 2.491, 23.158], [9.811, 9.49, 21.773], [0.298, 2.714, 19.781], [8.081, 7.987, 17.381], [4.182, 2.147, 19.16], [4.89, 0.743, 23.581], [7.284, 5.999, 21.581], [6.036, 9.49, 23.162], [8.644, 7.533, 12.002], [3.974, 4.261, 19.817], [9.512, 0.451, 17.44], [0.787, 5.991, 23.154], [8.233, 4.11, 18.103], [1.57, 9.724, 19.511], [1.272, 4.543, 19.419], [3.449, 7.74, 22.049], [6.032, 5.991, 23.162], [0.682, 1.484, 16.782], [5.778, 8.594, 16.92], [8.696, 7.742, 22.063], [1.039, 7.831, 19.805], [7.282, 9.492, 21.577], [5.23, 6.119, 19.586], [4.566, 5.992, 21.762], [10.145, 4.244, 23.583], [0.76, 0.862, 12.12], [2.086, 7.744, 23.528], [3.256, 0.509, 19.954], [9.812, 5.994, 21.769], [0.079, 6.176, 19.69], [4.857, 9.295, 18.699], [5.419, 0.719, 18.639], [3.452, 4.242, 22.046], [4.256, 6.058, 17.783], [1.628, 9.185, 12.404], [2.039, 2.493, 21.564], [1.368, 6.316, 17.545], [2.086, 4.237, 23.521], [1.624, 8.326, 16.656], [3.454, 0.741, 22.047], [8.7, 4.243, 22.061], [10.146, 0.742, 23.581], [9.815, 2.494, 21.769], [0.791, 9.488, 23.154], [0.314, 0.725, 19.854], [8.703, 0.742, 22.058], [2.086, 0.738, 23.518], [2.118, 2.418, 18.481], [8.205, 0.341, 13.821], [2.036, 5.997, 21.568], [10.143, 7.739, 23.585], [7.288, 2.496, 21.575], [3.983, 7.792, 19.948], [7.072, 8.166, 16.48], [1.494, 2.467, 17.12], [0.089, 6.233, 16.91], [9.283, 2.288, 12.439], [9.958, 9.683, 13.319], [0.351, 9.448, 17.756], [3.207, 0.52, 11.412], [8.304, 10.036, 18.887], [6.395, 8.029, 19.367], [5.056, 6.77, 15.725], [3.169, 7.564, 15.39], [7.152, 7.62, 15.233], [9.185, 7.392, 13.956], [1.739, 3.671, 16.541], [0.558, 10.088, 12.662], [5.46, 1.729, 13.519], [9.655, 5.571, 17.682], [8.622, 0.001, 15.762], [5.354, 4.839, 15.233]]}, "structure_after_r2SCAN": {"cell_angstrom": [10.5, 10.5, 29.0], "elements": "O O O O Si O O Si Si Si O O Si O O O O Si Si O O O O O Si Si O Si O O O O O Si Si Si O Si Si Si Si O O O O O O Si O O O O O O O O O O Si Si Si O O Si O O Si O O O Si O O O O O Hf O O Hf O O O O Hf O O O O O O O Hf O Hf O Hf O O Hf O O Hf Hf Hf Hf O Hf Hf O O Hf O O Hf O O O O O O Hf Hf O Hf O O O O O Hf Hf Hf O O Hf O Hf O O Hf O O O O B B B B O O O O O Lu O O Lu O B B O O O", "tags": "10110100000110001001000101100101011111111000110110010101111011101001000121111222212212211111221112221112111221121212212121112112121222221221122211111111111111111111", "positions_angstrom": [[2.068, 6.592, 10.688], [8.428, 9.501, 7.561], [1.34, 2.192, 9.739], [1.65, 4.588, 12.269], [6.46, 1.243, 6.085], [9.868, 5.36, 13.286], [7.334, 5.438, 5.802], [0.918, 10.482, 6.599], [5.293, 10.36, 8.33], [8.407, 6.592, 6.26], [3.147, 2.494, 6.168], [9.48, 1.96, 13.762], [7.522, 8.216, 11.475], [2.041, 4.934, 6.138], [6.105, 4.55, 8.051], [6.341, 0.931, 7.677], [5.26, 0.096, 9.906], [0.314, 2.493, 8.412], [7.405, 8.448, 8.257], [1.633, 10.04, 9.982], [0.814, 1.424, 7.321], [8.409, 8.034, 5.43], [5.873, 8.886, 7.868], [4.815, 5.554, 9.971], [0.693, 5.272, 7.006], [3.434, 9.464, 11.652], [5.72, 1.416, 12.139], [3.574, 0.929, 6.213], [9.287, 2.164, 8.805], [4.997, 2.82, 10.0], [3.861, 0.274, 7.689], [4.049, 9.03, 13.128], [2.281, 0.068, 5.701], [0.328, 9.401, 9.281], [2.385, 6.006, 12.176], [10.512, 4.689, 12.009], [6.219, 7.211, 11.604], [0.736, 6.491, 9.775], [8.767, 1.198, 10.02], [8.412, 8.177, 18.762], [2.737, 8.316, 13.864], [7.872, 6.982, 7.752], [10.147, 10.115, 5.65], [5.003, 0.852, 5.415], [7.411, 9.494, 12.492], [10.495, 7.922, 9.752], [0.218, 3.897, 7.67], [5.762, 1.5, 10.566], [1.821, 7.012, 13.326], [9.927, 5.966, 6.235], [1.153, 6.205, 8.233], [4.022, 8.274, 10.688], [7.592, 0.254, 5.424], [4.649, 2.155, 14.188], [3.555, 4.084, 8.178], [7.232, 1.581, 9.959], [6.773, 1.316, 14.261], [9.971, 3.216, 11.711], [1.815, 0.967, 10.716], [6.264, 4.364, 6.42], [4.786, 6.79, 11.043], [9.594, 10.342, 9.709], [10.33, 5.381, 10.516], [4.898, 4.13, 9.092], [8.889, 1.211, 11.674], [6.743, 2.852, 5.97], [3.355, 4.049, 6.553], [3.992, 6.111, 12.322], [0.94, 9.397, 7.803], [4.732, 4.597, 5.864], [8.635, 9.6, 5.952], [7.513, 8.588, 9.861], [5.093, 9.175, 21.549], [9.767, 2.053, 18.244], [3.429, 8.951, 17.74], [10.857, 6.873, 15.754], [3.237, 4.348, 17.74], [7.862, 0.429, 23.308], [2.564, 9.173, 21.342], [1.322, 2.175, 22.931], [7.862, 7.431, 23.32], [4.809, 2.894, 17.234], [7.862, 3.924, 23.315], [5.419, 3.929, 23.357], [5.982, 2.9, 15.586], [5.419, 7.423, 23.36], [5.098, 2.177, 21.544], [9.372, 7.204, 19.654], [7.784, 2.937, 16.482], [7.211, 4.762, 18.695], [9.798, 3.99, 19.804], [1.848, 9.187, 14.913], [6.567, 2.176, 22.937], [10.341, 9.175, 21.552], [0.786, 2.404, 19.552], [8.504, 7.72, 17.189], [4.647, 1.863, 18.944], [5.42, 0.428, 23.36], [7.813, 5.684, 21.359], [6.566, 9.175, 22.94], [8.798, 7.408, 11.939], [4.455, 3.979, 19.608], [9.949, 0.172, 17.273], [1.317, 5.676, 22.933], [8.715, 3.825, 17.887], [2.05, 9.408, 19.312], [1.768, 4.234, 19.196], [3.979, 7.426, 21.828], [6.562, 5.676, 22.94], [1.116, 1.199, 16.582], [6.198, 8.352, 16.741], [9.226, 7.427, 21.842], [1.54, 7.496, 19.557], [7.812, 9.177, 21.355], [5.686, 5.823, 19.331], [5.096, 5.678, 21.54], [10.674, 3.929, 23.362], [0.891, 0.836, 12.068], [2.615, 7.429, 23.306], [3.782, 0.167, 19.734], [10.342, 5.679, 21.547], [0.56, 5.851, 19.467], [5.313, 9.045, 18.531], [5.901, 0.467, 18.404], [3.982, 3.927, 21.825], [4.721, 5.793, 17.537], [1.883, 9.204, 12.341], [2.569, 2.178, 21.342], [1.859, 5.992, 17.267], [2.616, 3.923, 23.3], [2.057, 8.064, 16.486], [3.984, 0.426, 21.826], [9.23, 3.928, 21.84], [10.675, 0.427, 23.36], [10.345, 2.179, 21.548], [1.321, 9.173, 22.932], [0.823, 0.436, 19.683], [9.232, 0.427, 21.837], [2.615, 0.424, 23.296], [2.618, 2.088, 18.248], [8.46, 0.22, 13.759], [2.566, 5.682, 21.347], [10.673, 7.424, 23.364], [7.818, 2.182, 21.354], [4.454, 7.49, 19.745], [7.486, 7.934, 16.308], [1.973, 2.154, 16.883], [0.557, 5.956, 16.696], [9.538, 2.182, 12.448], [10.206, 9.574, 13.228], [0.802, 9.181, 17.603], [3.317, 0.587, 11.304], [8.787, 9.744, 18.738], [6.859, 7.757, 19.177], [5.45, 6.622, 15.413], [3.538, 7.441, 15.105], [7.56, 7.437, 15.04], [9.567, 7.304, 13.836], [2.245, 3.354, 16.312], [0.779, 10.054, 12.589], [5.627, 1.58, 13.483], [10.14, 5.267, 17.465], [8.929, -0.254, 15.668], [5.863, 4.689, 15.01]]}, "run_times": ["melt and quench of 2 cells with the learned potential PET-MAD, 64 runs (164 atoms): 1,990 to 3,538 s each on 4 vCPUs (AMD EPYC, Intel Xeon).", "r²SCAN relaxation, 128 runs (164 atoms): 103 to 1,039 s each on 16 vCPUs (AMD EPYC, Intel Xeon).", "HSE06 single point, 4 runs (164 atoms): 439 to 869 s each on 16 vCPUs (AMD EPYC, Intel Xeon)."]}